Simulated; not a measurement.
{"formula": "Rb2Li3I5", "space_group": "C2/m", "property": "effective masses", "method": {"name": "r²SCAN+rVV10 without spin–orbit coupling or phonons, as the bare bands' conductivity masses, averaged over each edge's carriers at 300 K", "program": "The DFT code and BoltzTraP2 26.3.1", "known_error": "In our tests against HSE06 with spin–orbit coupling, r²SCAN's mean masses were 8% off for the electrons of 12 semiconductors and 13% off for the holes of nine, which were mostly too light."}, "notes": ["A carrier's mass is the harmonic mean over directions.", "The distance to the next band is the least at one k-point, among the states within 0.1 eV of the edge.", "Spin–orbit coupling on its heavy atoms can change the masses markedly.", "The remaining notes are on the crystal's structure and ground state.", "The gap of a halide in r²SCAN+rVV10 is typically 25 to 35% too narrow, by our tests.", "With spin–orbit coupling a gap in r²SCAN+rVV10 is usually too narrow, so it needn't be nearer the real one than the gap without."], "structure": {"cell": {"a": 15.83, "b": 4.607, "c": 10.85, "beta": 116.51}, "sites": [["Rb", "4i", 0.1796, 0, 0.7323], ["Li", "2a", 0, 0, 0], ["Li", "4i", 0.442, 0, 0.7022], ["I", "2d", 0, 0.5, 0.5], ["I", "4i", 0.1525, 0, 0.3063], ["I", "4i", 0.3933, 0, 0.0611]], "relaxed_in": "r²SCAN+rVV10", "starting_structure": "a calculated one from the Alexandria database"}, "values": {"electron_mass_mₑ": 0.32, "electron_masses_by_direction_mₑ": {"at 2° from a": 0.31, "along b": 0.33, "at 2° from the normal to the ab plane": 0.34}, "electron_density_of_states_mass_mₑ": 0.32, "effective_density_of_conduction_states_at_300_K_per_cm3": 4.5e+18, "conduction_bottom_at": "Γ", "distance_to_the_next_conduction_band_eV": 0.88, "hole_mass_mₑ": 1.4, "hole_masses_by_direction_mₑ": {"at 10° from c": 0.61, "along b": 3.2, "at 10° from the normal to the bc plane": 4.2}, "hole_density_of_states_mass_mₑ": 1.8, "effective_density_of_valence_states_at_300_K_per_cm3": 6e+19, "valence_top_at": "Γ", "distance_to_the_next_valence_band_eV": 0.08}, "ground_state": {"method": "r²SCAN+rVV10", "program": "dft", "energy_above_hull_meV_per_atom": 1, "magnetic_order": "none"}, "run_times": {"this_property": ["r²SCAN+rVV10 single point with band energies, 6 runs (10 atoms, 30 k-points): from 9 s (bands at 43 k-points) to 32 s (bands at 243 k-points) on 16 vCPUs (Intel Xeon), summing to 99 s.", "BoltzTraP2, band interpolation and Boltzmann transport (10 atoms, 7 bands, 608 irreducible k-points): 21 s on 4 vCPUs (AMD EPYC).", "Together these used 28 vCPU-minutes."]}}